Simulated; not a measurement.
{"formula": "K6Co3Br14", "space_group": "P3", "property": "magnetic ground state among collinear orders", "method": {"name": "r²SCAN+U+rVV10 (U = 2.3 eV on Co)", "program": "dft", "known_error": "On oxides and halides with a U in our tests, it told rightly whether a magnet has a net moment or is an antiferromagnet in 158 of 184, missed measured ordered moments by 0.3 μB on average, and gave an order to 10 of 11 that really have none. Its competing phases and elements may have used any of our builds. Put on one zero, their energies agreed within 0.13 meV per atom in nine of ten, but about one magnetic run in fifty ended in another state."}, "notes": ["The moments are spins alone, and a site's is that within a sphere whose radius is about 0.4 of its atom's shortest bond.", "A label such as Co1 counts that element's sites, in the structure's order.", "The polarisation is averaged over about 0.1 eV.", "Moments that are too large can reverse the polarisation's sign, as they do in iron."], "caution": "Some of these results are doubtful; see the notes after them.", "structure": {"cell": {"a": 11.321, "c": 6.62}, "sites": [["K", "3d", 0.043, 0.4811, 0], ["K", "3d", 0.288, 0.1944, 0.5049], ["Co", "1a", 0, 0, 0.0792], ["Co", "1b", "1/3", "2/3", 0.5807], ["Co", "1c", "2/3", "1/3", 0.7388], ["Br", "1a", 0, 0, 0.718], ["Br", "1b", "1/3", "2/3", 0.2181], ["Br", "3d", 0.0744, 0.2275, 0.2027], ["Br", "3d", 0.1938, 0.7574, 0.7021], ["Br", "3d", 0.4581, 0.2515, 0.9536], ["Br", "3d", 0.5354, 0.1257, 0.527]], "relaxed_in": "r²SCAN+U+rVV10 (U = 2.3 eV on Co)", "starting_structure": "a calculated one from the Alexandria database"}, "values": {"magnetic_order": "ferrimagnetic", "kind_of_order_is_decided_in_this_method": false, "net_moment_μB_per_formula_unit": 1.11, "magnetisation_T": 0.018, "site_moments_μB": {"Co1": -2.61, "Co2": 2.59, "Co3": 2.12, "Br1": -0.04, "Br2": 0.03, "Br3": -0.07, "Br5": -0.1, "Br6": -0.1}, "spin_polarisation_at_fermi_level_percent": 40, "list_of_orders": [{"order": "the ground state's order (spins opposed in none of the Co2–Co3 pairs at 6.62 Å, none of the Co1–Co1 pairs at 6.62 Å and all of the Co1–Co3 pairs at 6.91 Å)", "energy_meV_per_magnetic_atom": -0.3}, {"order": "spins opposed in none of the Co2–Co3 pairs at 6.62 Å, all of the Co1–Co1 pairs at 6.62 Å and all of the Co1–Co3 pairs at 6.91 Å", "energy_meV_per_magnetic_atom": -0.1}, {"order": "parallel spins", "energy_meV_per_magnetic_atom": 0}, {"order": "spins opposed in all of the Co2–Co3 pairs at 6.62 Å, none of the Co1–Co1 pairs at 6.62 Å and none of the Co1–Co3 pairs at 6.91 Å", "energy_meV_per_magnetic_atom": 0.4}]}, "ground_state": {"method": "r²SCAN+U+rVV10", "program": "dft", "energy_above_hull_meV_per_atom": 66}, "notes_on_the_results": {"notes": ["By their coarse meshes of k-points, the list's energies can be several meV off.", "The magnetic order is undecided, since the lowest states are too close to rank with confidence. One of them has opposed spins and no net moment, and the values are for another. Spins are parallel out to 6.62 Å, and opposed in all of the Co1–Co3 pairs at 6.91 Å and in all of the Co1–Co2 pairs at 7.33 Å.", "This is the lowest state found from 19 collinear starts. The list's distances and energies, per Co, are from rougher runs with fewer k-points, on the structure relaxed from parallel spins. With the full k-points, and relaxed only where that promised a gain, this state lies 0.4 meV per Co below parallel spins. Relaxing this order promised next to no gain, so its structure is the one to which the parallel start relaxed. The list leaves out further states, from +0.3 up.", "The Co ions lie on a symmetry axis and, by a rough count from the net moment, may have their d level partly filled. Uniform strains that split it led to no clearly lower state, but no run started from a Jahn–Teller distortion that alternates from ion to ion. So r²SCAN+U+rVV10 could have missed a gap that needs such a distortion, or an order of the orbitals or charges.", "The electrons with a U may settle in several states, and this is the lowest that a search found in this cell.", "The ground state's Fermi level lies about 0.1 eV below a gap of about 1.8 eV, with 2 holes between them for every 23 atoms. It isn't a half-metal: the majority spin has a gap of 0.06 eV, but the bands that touch have opposite spins.", "The crystal comes out as a metal with its U, which suits insulators: a U favours moments, and an order of charges or orbitals that would open a gap can be missed."]}}